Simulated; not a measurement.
{"formula": "Sc5Pd4Cu", "space_group": "P4/mmm", "property": "plasma frequency and Fermi velocity", "method": {"name": "r²SCAN", "program": "The DFT code and BoltzTraP2 26.3.1", "known_error": "In our tests on 28 metals, its plasma frequencies missed the measured ones by 13% in the median and were mostly too high, most of all in the magnets Fe and FeSn, at 1.7 and 2.6 times the measured."}, "notes": ["BoltzTraP2 interpolated the bands from 1890 irreducible k-points. The sums over the Fermi surface are at 300 K, without spin–orbit coupling. The plasma frequency is Drude's, unscreened. All electrons are taken to have one mean free path λ, which isn't calculated. Correlations that make electrons heavier are left out."], "structure": {"cell": {"a": 3.296, "c": 16.287}, "sites": [["Sc", "1a", 0, 0, 0], ["Sc", "2g", 0, 0, 0.2013], ["Sc", "2g", 0, 0, 0.4027], ["Pd", "2h", 0.5, 0.5, 0.1004], ["Pd", "2h", 0.5, 0.5, 0.3011], ["Cu", "1d", 0.5, 0.5, 0.5]], "relaxed_in": "r²SCAN", "starting_structure": "a calculated one from the Alexandria database"}, "values": {"plasma_frequency_eV": 5.52, "rms_fermi_velocity_1e5_m_per_s": 5.72, "resistivity_times_mean_free_path_1e-16_ohm_m2": 9.63, "lowest_plasma_frequency_eV": 4.53, "highest_plasma_frequency_eV": 5.95, "resistivity_times_mean_free_path_along_best_axis_1e-16_ohm_m2": 8.4, "resistivity_times_mean_free_path_along_worst_axis_1e-16_ohm_m2": 13.6}, "ground_state": {"method": "r²SCAN", "program": "dft", "energy_above_hull_meV_per_atom": 0, "magnetic_order": "none"}, "notes_on_the_results": {"notes": ["The plasma frequency is 5.95 eV in the ab plane and 4.53 along c, with a root mean square of 5.52. On their own k-mesh, these sums have 0.63 states per eV and atom at the Fermi level.", "The resistivity times λ is 8.40 × 10⁻¹⁶ Ω m² in the ab plane and 13.6 along c, with a harmonic mean of 9.63."]}, "run_times": {"this_property": ["r²SCAN single point with band energies (10 atoms, 288 k-points, bands at 56 k-points): 21 s on 4 vCPUs (AMD EPYC).", "r²SCAN single point with band energies, 9 runs (10 atoms, 288 k-points): from 8 s (bands at 128 k-points) to 27 s (bands at 768 k-points) on 16 vCPUs (AMD EPYC), summing to 3.1 min.", "BoltzTraP2, band interpolation and Boltzmann transport, 5 runs (10 atoms, 10 bands): from 12 s (304 irreducible k-points) to 35 s (1,890 irreducible k-points) on 4 vCPUs (AMD EPYC), summing to 86 s.", "Together these used 57 vCPU-minutes."]}}